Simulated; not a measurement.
{"formula": "C12H16ClN3O2S", "space_group": "P-1", "property": "orbital make-up of the electronic states", "method": {"name": "r²SCAN+rVV10, with Löwdin's projections of the states", "program": "our DFT code", "known_error": "In our tests on 61 crystals, our DFT code and VASP agreed within 0.05 eV on a centre and 1 point on a share nine times in ten, but another choice of orbitals often changes a share by 10 to 60% of itself, and typically moves a centre by 0.1 eV, or by 0.3 for an early metal's d and 0.7 for a metal's p."}, "notes": ["Our DFT code projects the states on free atoms' orbitals, made orthogonal by Löwdin's method, and our own script averages over energy, so counts and shares are approximate.", "A shell's centre is the mean energy of the middle 80% of its filled states, over all its element's atoms, and its marks are the means around their 10% and 90% points. Its count includes its share of the bonds, so a formally empty shell has one too.", "Energies are from the valence-band top, and states are counted down to −12 eV. A shell may have gaps between its marks, so its centre is a mean and needn't be a level. Weight in a distant band can pull a mark far out, and the centre too.", "The shares of the highest filled and the lowest empty state are means over any states that are degenerate with them. Those within 0.3 eV can differ, since a flatter band nearby can outweigh that state.", "The rest of the states lies in shells that aren't named, such as most elements' outer s, or in no orbital, as between the atoms.", "The remaining notes are on the crystal's structure and ground state.", "In a crystal of molecules, the gap in r²SCAN+rVV10 was typically 35 to 45% narrower than by G₀W₀ in our tests."], "caution": "Some of these results are doubtful; see the notes after them.", "structure": {"cell": {"a": 6.827, "b": 7.334, "c": 14.477, "alpha": 94.85, "beta": 91.39, "gamma": 114.36}, "sites": [["C", "2i", 0.0148, 0.0204, 0.2777], ["C", "2i", 0.0464, 0.9332, 0.6356], ["C", "2i", 0.0856, 0.915, 0.1227], ["C", "2i", 0.1102, 0.2997, 0.0143], ["C", "2i", 0.1141, 0.1913, 0.4306], ["C", "2i", 0.1928, 0.5682, 0.2496], ["C", "2i", 0.2328, 0.0944, 0.256], ["C", "2i", 0.2668, 0.5267, 0.1554], ["C", "2i", 0.2959, 0.7571, 0.4092], ["C", "2i", 0.3304, 0.2677, 0.4107], ["C", "2i", 0.3769, 0.7136, 0.3165], ["C", "2i", 0.3895, 0.2209, 0.3241], ["H", "2i", 0.0695, 0.6328, 0.8905], ["H", "2i", 0.0715, 0.2296, 0.4988], ["H", "2i", 0.0728, 0.6301, 0.2408], ["H", "2i", 0.1115, 0.4262, 0.28], ["H", "2i", 0.2141, 0.9914, 0.62], ["H", "2i", 0.1841, 0.8268, 0.3993], ["H", "2i", 0.2238, 0.8405, 0.0091], ["H", "2i", 0.2107, 0.6183, 0.4414], ["H", "2i", 0.3488, 0.6676, 0.1239], ["H", "2i", 0.3838, 0.4613, 0.162], ["H", "2i", 0.4273, 0.8592, 0.4581], ["H", "2i", 0.455, 0.3629, 0.4627], ["H", "2i", 0.4537, 0.6798, 0.9636], ["H", "2i", 0.4601, 0.8541, 0.285], ["H", "2i", 0.4858, 0.8379, 0.8958], ["H", "2i", 0.4952, 0.6505, 0.3269], ["O", "2i", 0.2866, 0.3255, 0.9846], ["O", "2i", 0.38, 0.7532, 0.9363], ["N", "2i", 0.083, 0.3871, 0.0952], ["N", "2i", 0.0803, 0.8282, 0.0358], ["N", "2i", 0.2688, 0.0324, 0.1685], ["S", "2i", 0.1489, 0.1279, 0.8185], ["Cl", "2i", 0.3411, 0.6786, 0.6995]], "relaxed_in": "r²SCAN+rVV10", "starting_structure": "a measured one from the Crystallography Open Database"}, "values": {"filled_shells": {"C 2p": {"electrons_per_atom": 2.7, "centre_eV": -5.1, "lower_mark_eV": -9.3, "upper_mark_eV": -1.8}, "H 1s": {"electrons_per_atom": 0.6, "centre_eV": -5.71, "lower_mark_eV": -10.1, "upper_mark_eV": -2.6}, "O 2p": {"electrons_per_atom": 4.9, "centre_eV": -3.75, "lower_mark_eV": -7.6, "upper_mark_eV": -1.3}, "N 2p": {"electrons_per_atom": 3.7, "centre_eV": -5.3, "lower_mark_eV": -10.3, "upper_mark_eV": -0.8}, "S 3p": {"electrons_per_atom": 3.8, "centre_eV": -3.53, "lower_mark_eV": -7.6, "upper_mark_eV": -0.8}, "Cl 3p": {"electrons_per_atom": 5.1, "centre_eV": -3.44, "lower_mark_eV": -6.7, "upper_mark_eV": -1.6}}, "shares_within_0.3_eV_of_the_valence_band_top_percent": {"C 2p": 50, "N 2p": 40, "Cl 3p": 5, "S 3p": 2, "H 1s": 2, "O 2p": 1, "the rest": 1}, "shares_within_0.3_eV_of_the_conduction_band_bottom_percent": {"C 2p": 73, "N 2p": 10, "S 3p": 5, "O 2p": 3, "Cl 3p": 1, "H 1s": 1, "the rest": 5}, "shares_of_the_highest_filled_state_percent": {"C 2p": 50, "N 2p": 39, "Cl 3p": 8, "H 1s": 1, "O 2p": 1, "the rest": 1}, "shares_of_the_lowest_empty_state_percent": {"C 2p": 78, "N 2p": 8, "O 2p": 3, "S 3p": 2, "Cl 3p": 2, "H 1s": 1, "the rest": 6}}, "ground_state": {"method": "r²SCAN+rVV10", "program": "our DFT code", "energy_above_hull_meV_per_atom": 173, "magnetic_order": "none"}, "notes_on_the_results": {"notes": ["What a shell has below the lowest energy that is counted, as in the 2s bands of N, O and F, is left out, so its count can be short. That limit may run through a band here, so the marks and centres of H 1s and N 2p may depend on it.", "The remaining notes are on the crystal's structure and ground state.", "Its volume ends 8% smaller than in the measured structure from which it began. The calculation leaves out thermal and zero-point expansion."]}, "run_times": {"this_property": ["Our DFT code, r²SCAN+rVV10 single point with density of states (70 atoms, 48 k-points, 324-point k-mesh for the density of states): 2.7 min on 16 vCPUs (AMD EPYC)."]}}